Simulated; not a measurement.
{"formula": "Ti2Pd9Zn", "space_group": "P4/mmm", "property": "optical response and colour of a metal", "method": {"name": "r²SCAN", "program": "dft", "known_error": "In our tests on 21 metals, its reflectance near 633 nm missed the measured one by 4 percentage points in the median, but by 19 to 28 in copper, TiN and AuAl₂, and in an earlier test by 38 in VN."}, "notes": ["The spectrum is that of independent particles, without local fields or spin–orbit coupling. The free electrons' damping isn't calculated, but taken as 0.1 eV. The transitions between bands are smeared by 0.1 eV, and their lifetimes, which would smooth peaks and dips, are left out.", "A reflectance is a flat surface's at normal incidence, and the colour is that of its mirror reflection in daylight. They and ε are means over polarisations. The film is free-standing and has that mean ε, and the sunlight is AM1.5G. The sphere is far smaller than the wavelength, and a value for a range is a mean over photon energy. The dip is the lowest clear local minimum from 390 to 750 nm, and its place is only rough.", "The lowest plasmon is taken as the first energy at which ε₁ rises through zero with an ε₂ under 2, or under 5 if that zero is sharp. The strongest peak of energy loss can lie far higher. Over 8 eV ε₁ often grazes zero, so the plasmon can be many eV wide, and another zero could have counted. Its energy hasn't been tested against measurement."], "values": {"unscreened_plasma_energy_of_free_electrons_eV": 3.43, "least_unscreened_plasma_energy_over_polarisations_eV": 2.61, "polarisation_of_plasmon_and_onset": "across c", "lowest_plasmon_eV": 8.91, "interband_onset_eV": null, "reflectance_percent": {"450 nm": 62, "550 nm": 64, "633 nm": 67, "650 nm": 66}, "permittivity_at_633_nm": {"ε1": -2.9, "ε2": 45}, "dip_in_reflectance": {"wavelength_nm": 510, "reflectance_percent": 59}, "interband_ε2": {"0.5 eV": 28, "0.75 eV": 28, "1 eV": 24, "1.25 eV": 36, "1.5 eV": 45, "2 eV": 43, "3 eV": 24, "5 eV": 6.0}, "plasmonic_quality_−ε1/ε2_at_633_nm": 0.07, "colour_CIELAB": {"L*": 84, "a*": 4, "b*": 1, "C*": 4}, "sunlight_absorbed_by_an_opaque_piece_percent": 38, "daylight_through_a_10_nm_film_percent": 13, "width_of_hyperbolic_range_eV": 0.0, "absorption_of_a_small_sphere_in_water_um2_per_um3": {"400 to 700 nm": 8.9, "700 to 1350 nm": 2.4}, "mean_interband_ε2_from_800_to_2500_nm": 31}, "structure": {"cell": {"a": 3.902, "c": 11.592}, "sites": [["Ti", "2g", 0, 0, 0.3263], ["Pd", "1c", 0.5, 0.5, 0], ["Pd", "2e", 0, 0.5, 0.5], ["Pd", "2h", 0.5, 0.5, 0.335], ["Pd", "4i", 0, 0.5, 0.1693], ["Zn", "1a", 0, 0, 0]], "relaxed_in": "r²SCAN", "starting_structure": "a calculated one from the Alexandria database"}, "ground_state": {"method": "r²SCAN", "program": "dft", "energy_above_hull_meV_per_atom": 3, "magnetic_order": "none"}, "notes_on_the_results": {"notes": ["The free electrons' plasma energy is 3.43 eV (3.8 across c and 2.6 along c). The plasmon is given for light polarised across c, where the crystal conducts best. That polarisation's ε₁ first rises through zero at 0.68 eV, but with an ε₂ of 19 that is too damped to count as a plasmon. The lowest zero that is sharp, or has little loss, is the plasmon at 8.91 eV.", "Up to 8 eV, the mean ε₂ of the transitions between bands has a local peak of 49 at 1.7 eV. For light polarised across c, the ε₂ of the transitions between bands is already over 1 at 0.3 eV, the lowest energy that is looked at, so no onset is given. A clear window, in which it stays under 1 just above the plasmon, is looked for only where the plasmon lies under 5 eV.", "The absorption of a small sphere of it in water has no strong, clear peak between 0.5 and 5 eV, but rises to 89 μm² per μm³ by 5 eV. The sphere's plasmon needs ε₁ near −3.5 and a small ε₂.", "From 0.43 eV to 0.68 eV, ε₁ is negative for one polarisation and positive for another, and that is the widest of several such stretches. But to count as hyperbolic it has to be larger in size than ε₂ in both, and no such range is 0.05 eV wide. Within that stretch it comes nearest at 0.58 eV, where ε is −17 + 25i across c and 27 + 41i along c."]}, "run_times": {"this_property": ["r²SCAN single point with independent-particle optics (12 atoms, 324 k-points, 162-point k-mesh for the optics, 210 bands, k·p interpolation between the k-points): 2.6 min on 4 vCPUs (AMD EPYC)."]}}